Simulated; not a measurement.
{"series": "Exchange of OiPr in Ge(OiPr)4 with a co-reactant, in the gas", "what_changes": "the co-reactant", "about": "These values are gathered from the members' own records, and the series may have further members that aren't given here. A pair of members is compared in the methods that have both. The methods disagree on it if two put it in opposite orders, each by more than any stated margin, and it's otherwise too close to tell if one is within that margin. Signs are counted likewise. A percentage is null where the mean size is within the margin. Agreement between methods doesn't show that they're right.", "quantities": [{"quantity": "the reaction's enthalpy at 298 K, in kJ/mol", "methods_and_checks": ["Single points, in Gaussian bases, on PBE0-D3(BJ) structures, with shared vibrational and spin–orbit terms. CCSD(T) is in a triple-zeta basis, with MP2's correction to quadruple zeta. A member may never have been made. The check that follows covers only the members that are marked as within it. On 30 measured exchange enthalpies (nearly all the mean, per ligand, of replacing all of a centre's halides, methyls or hydrides with HF or water), ωB97M-V is off by a mean of 5 kJ/mol (11%), and passes the marks that were set beforehand."], "members": [{"member": "HF, which leaves F on the centre and gives H–OiPr", "ωB97M-V": -18.2, "PBE0-D3(BJ)": -19.0, "r²SCAN-D4": -23.6, "ωB97M(2)": -16.6}, {"member": "NH3, which leaves NH2 on the centre and gives H–OiPr", "ωB97M-V": 30.4, "PBE0-D3(BJ)": 26.3, "r²SCAN-D4": 32.5, "ωB97M(2)": 32.0}, {"member": "H2O, which leaves OH on the centre and gives H–OiPr", "ωB97M-V": 8.5, "PBE0-D3(BJ)": 6.3, "r²SCAN-D4": 6.0, "ωB97M(2)": 8.9}, {"member": "H2S, which leaves SH on the centre and gives H–OiPr", "ωB97M-V": 2.1, "PBE0-D3(BJ)": -8.4, "r²SCAN-D4": -1.4, "ωB97M(2)": 2.0}], "agreement": {"margin": 4.0, "all methods": {"on_each_member's_sign": {"agree": 3, "disagree": 0, "too_close_to_tell": 1}, "on_each_pair's_order": {"agree": 6, "disagree": 0}}, "PBE0-D3(BJ) against ωB97M-V": {"on_each_member's_sign": {"agree": 3, "disagree": 0, "too_close_to_tell": 1}, "on_each_pair's_order": {"agree": 6, "disagree": 0}, "mean_difference": -4.4, "mean_absolute_difference_as_percent_of_the_mean_size": 29.7, "mean_absolute_difference_in_changes_between_members_as_percent_of_their_mean_size": 20.4}, "r²SCAN-D4 against ωB97M-V": {"on_each_member's_sign": {"agree": 3, "disagree": 0, "too_close_to_tell": 1}, "on_each_pair's_order": {"agree": 6, "disagree": 0}, "mean_difference": -2.33, "mean_absolute_difference_as_percent_of_the_mean_size": 22.8, "mean_absolute_difference_in_changes_between_members_as_percent_of_their_mean_size": 15.4}, "ωB97M(2) against ωB97M-V": {"on_each_member's_sign": {"agree": 3, "disagree": 0, "too_close_to_tell": 1}, "on_each_pair's_order": {"agree": 6, "disagree": 0}, "mean_difference": 0.875, "mean_absolute_difference_as_percent_of_the_mean_size": 6.3, "mean_absolute_difference_in_changes_between_members_as_percent_of_their_mean_size": 4.1}}}, {"quantity": "the saddle point's enthalpy over the separate reactants at 298 K, in kJ/mol", "methods_and_checks": ["Single points, in Gaussian bases, on PBE0-D3(BJ) structures, with shared vibrational and spin–orbit terms. CCSD(T) is in a triple-zeta basis, with MP2's correction to quadruple zeta. A member may never have been made. The check that follows covers only the members that are marked as within it. A check on 9 measured activation energies (of β-hydride elimination from alkyls of B, Al and Ga, and of the decay of SiH4, Si2H6 and GeH4) missed its marks, as only 5 gave a saddle in PBE0. With ωB97M-V added for such saddles, 9 of the same cases give one, and ωB97M-V is off by a mean of 10 kJ/mol (6.3%), and most on Si2H6, whose saddle lies under its products. Its changes between like molecules are 83% off, and too few are clear for a verdict. Any complex of the two reactants isn't calculated here. Where a Lewis acid meets a base such as NH3 or H2O, the barrier from their complex can be higher by 100 kJ/mol or more."], "members": [{"member": "HF, which leaves F on the centre and gives H–OiPr", "ωB97M-V": 21.0, "PBE0-D3(BJ)": 21.3, "r²SCAN-D4": 8.5, "ωB97M(2)": 26.2}, {"member": "NH3, which leaves NH2 on the centre and gives H–OiPr", "ωB97M-V": 73.3, "PBE0-D3(BJ)": 64.5, "r²SCAN-D4": 61.2, "ωB97M(2)": 77.8}, {"member": "H2O, which leaves OH on the centre and gives H–OiPr", "ωB97M-V": 53.3, "PBE0-D3(BJ)": 49.4, "r²SCAN-D4": 39.9, "ωB97M(2)": 57.6}, {"member": "H2S, which leaves SH on the centre and gives H–OiPr", "ωB97M-V": 70.8, "PBE0-D3(BJ)": 55.0, "r²SCAN-D4": 52.8, "ωB97M(2)": 73.5}], "agreement": {"margin": 4.0, "all methods": {"on_each_member's_sign": {"agree": 4, "disagree": 0}, "on_each_pair's_order": {"agree": 5, "disagree": 0, "too_close_to_tell": 1}}, "PBE0-D3(BJ) against ωB97M-V": {"on_each_member's_sign": {"agree": 4, "disagree": 0}, "on_each_pair's_order": {"agree": 5, "disagree": 0, "too_close_to_tell": 1}, "mean_difference": -7.05, "mean_absolute_difference_as_percent_of_the_mean_size": 13.2, "mean_absolute_difference_in_changes_between_members_as_percent_of_their_mean_size": 30.5}, "r²SCAN-D4 against ωB97M-V": {"on_each_member's_sign": {"agree": 4, "disagree": 0}, "on_each_pair's_order": {"agree": 5, "disagree": 0, "too_close_to_tell": 1}, "mean_difference": -14.0, "mean_absolute_difference_as_percent_of_the_mean_size": 25.6, "mean_absolute_difference_in_changes_between_members_as_percent_of_their_mean_size": 10.7}, "ωB97M(2) against ωB97M-V": {"on_each_member's_sign": {"agree": 4, "disagree": 0}, "on_each_pair's_order": {"agree": 5, "disagree": 0, "too_close_to_tell": 1}, "mean_difference": 4.18, "mean_absolute_difference_as_percent_of_the_mean_size": 7.6, "mean_absolute_difference_in_changes_between_members_as_percent_of_their_mean_size": 4.4}}}]}